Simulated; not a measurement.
{"formula": "GaSnSbO6", "space_group": "P-31c", "property": "band gap", "method": {"name": "HSE06, without phonons or spin–orbit coupling, but for the values that name the coupling", "program": "dft", "known_error": "In our tests on 31 oxides and halides of Zn, Cd, Ga, In, Ge, Sn or Sb, HSE06's gap was nearly always narrower than the measured one, by 0.55 eV on average."}, "notes": ["The change that spin–orbit coupling makes to the gap is from HSE06 made self-consistent with it.", "Coordinates of k are in the reciprocal axes of the conventional cell."], "structure": {"cell": {"a": 5.071, "c": 8.902}, "sites": [["Ga", "2c", "1/3", "2/3", 0.25], ["Sn", "2b", 0, 0, 0], ["Sb", "2d", "2/3", "1/3", 0.25], ["O", "12i", 0.0008, 0.3435, 0.1304]], "relaxed_in": "r²SCAN", "starting_structure": "a calculated one from the Alexandria database"}, "values": {"band_gap_eV": 3.0, "gap_type": "direct", "valence_top_at": "Γ", "conduction_bottom_at": "Γ", "least_direct_gap_eV": 3.0, "band_gap_with_spin_orbit_eV": 3.01, "least_direct_gap_with_spin_orbit_eV": 3.01}, "ground_state": {"method": "r²SCAN", "program": "dft", "energy_above_hull_meV_per_atom": 50, "band_gap_eV": 1.95, "band_gap_with_spin_orbit_eV": 1.95, "magnetic_order": "none"}, "notes_on_the_results": {"notes": ["The valence bands are as high at a point near k = (0.17, 0, 0), to within 0.01 eV."]}, "run_times": {"this_property": ["HSE06 single point with band energies, 2 runs (18 atoms): 21 s (48 k-points, bands at 4 k-points) and 21 s (32 k-points, bands at 1 k-point) on 16 vCPUs (AMD EPYC).", "HSE06+SOC single point with band energies (18 atoms, 32 k-points, bands at 1 k-point): 3.0 min on 16 vCPUs (AMD EPYC).", "Together these used 59 vCPU-minutes."]}}